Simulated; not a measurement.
{"formula": "Fr2ZrW3O12", "space_group": "C2", "property": "point defect", "of": {"defect": "Al on Zr's site"}, "method": {"name": "HSE06 supercell at one k-point, with the atoms held where r²SCAN left them after a search in PBEsol, and corrected for its size", "program": "VASP 6.6.1, with our DFT code for the band gap and the permittivities, and pydefect 0.10.1 for the correction", "known_error": "Only two deep acceptors' levels were checked, which were 0.06 and 0.13 eV deeper than measured."}, "notes": ["Charges from +3 to −1 were calculated, in a supercell of 72 atoms whose images lie 10.5 Å apart. There, at one mean-value k-point, away from Γ, VASP relaxed 14 defect structures with PBEsol, and then, with r²SCAN, the best at each charge that the defect held. A relaxation stops, often at its first step in the second functional, once it is predicted to gain under 4 meV more in the first or 8 meV in the second, and that gain is counted. One that runs out of steps may have up to 50 meV left. The size correction (after Kumagai and Oba) uses a static permittivity of 19 to 26 by axis.", "This Al has no valence electron left to give once the defect's charge is −1, so at +1 the further holes are on the host's atoms. Only the nearest neighbours are listed, so longer bonds may be left out.", "In such a compound of W, HSE06's gap may be too wide as well as too narrow, and the levels' depths err with it.", "The remaining notes are on the crystal's structure and ground state.", "Nearly all the compounds of Fr from which the hull is built are copies of like elements' compounds, so a missing competing phase is likelier than usual.", "In a wide-gap oxide of Ti, V, Nb, Ta, Mo or W, the gap in r²SCAN is typically 0 to 15% below the measured edge of absorption, by our tests."], "caution": "Some of these results are doubtful; see the notes after them.", "values": {"host_band_gap_eV": 4.39, "stable_charges": [2, 1, -1], "transition_levels": [{"charges": "+2/+1", "above_valence_band_eV": 1.41, "below_conduction_band_eV": 2.98}, {"charges": "+1/-1", "above_valence_band_eV": 1.45, "below_conduction_band_eV": 2.94}]}, "structure": {"cell": {"a": 12.809, "b": 7.478, "c": 7.409, "beta": 124.93}, "sites": [["Fr", "4c", 0.1274, 0, 0.3775], ["Zr", "2a", 0, 0.5262, 0], ["W", "2b", 0, 0.4798, 0.5], ["W", "4c", 0.247, 0.735, 0.9796], ["O", "4c", 0.0617, 0.5257, 0.3288], ["O", "4c", 0.1214, 0.3238, 0.689], ["O", "4c", 0.1275, 0.6922, 0.6924], ["O", "4c", 0.1316, 0.3288, 0.0577], ["O", "4c", 0.1354, 0.718, 0.0659], ["O", "4c", 0.1901, 0.0125, 0.9399]], "relaxed_in": "r²SCAN", "starting_structure": "a guess, made by putting other elements into another crystal's structure, with its cell estimated from like compounds, by learned potentials and a fit to DFT's volumes"}, "ground_state": {"method": "r²SCAN", "program": "our DFT code", "energy_above_hull_meV_per_atom": 0, "magnetic_order": "none"}, "notes_on_the_results": {"notes": ["VASP then ran HSE06 on five of the defect's structures and on the perfect cell, with the atoms held. Those are the states that were stable in r²SCAN or might become so, and the hybrid hasn't tested any other charge. The valence-band top is the perfect cell's highest level, moved by r²SCAN's step from its k-point to the true top, and the gap of 4.4 eV is HSE06's by our DFT code. These values leave out spin–orbit coupling, which narrows the ground state's gap by 0.05 eV.", "As the Fermi level rises through the gap, the defect's charge goes from +2 to +1, then −1. (+2/+1) lies 1.41 eV above the valence-band top and 2.98 eV below the conduction-band bottom. (+1/−1) lies 1.45 eV above the valence-band top and 2.94 eV below the conduction-band bottom. It takes more than one electron at once (negative U), and there the charge 0 lies 0.51 eV higher.", "Counting from the valence-band top, the study from r²SCAN's energies, in the same gap, has (+2/−1) at 1.36 eV.", "At a charge of −1, it has 6 O at 1.95 Å, where Zr had 6 O at 2.09 Å. At a charge of +1, it has 6 O at 1.84 to 2.00 Å, where Zr had 6 O at 2.09 Å, and 2 O atoms have moved 0.7 to 0.8 Å off their sites, and two O have formed a bond of 1.51 Å. At a charge of +2, with one unpaired electron and 88% of the atoms' spin on two O, it has 6 O at 1.79 to 2.10 Å, where Zr had 6 O at 2.09 Å, and lies 0.4 Å off the site, and 2 O atoms have moved 0.7 to 0.9 Å off their sites, and two O have formed a bond of 1.38 Å.", "At a charge of +2, HSE06 leaves a force of 2.0 eV/Å, net of any in the perfect cell, on an atom, so that state might gain up to some tenths of an eV by relaxing."]}, "run_times": {"this_property": ["Our DFT code, r²SCAN single point (18 atoms, 3×3×3 k-mesh): 34 s on 4 vCPUs (Intel Xeon).", "Our DFT code, HSE06 single point with band energies (18 atoms, 16 k-points, bands at 2 k-points): 1.7 min on 16 vCPUs (Intel Xeon).", "Our DFT code, r²SCAN single point with band energies (18 atoms, 4×4×4 k-mesh, bands at 4 k-points): 93 s on 4 vCPUs (Intel Xeon).", "Our DFT code, r²SCAN DFPT Γ-point phonons, permittivity and Born charges with their ground state (18 atoms, 3×3×3 k-mesh, 4×4×4 k-mesh for the field's response in a reduced basis): 8.2 min on 16 vCPUs (AMD EPYC).", "pydefect, finite-size charge corrections, 19 runs: 2 to 4 s each on 4 vCPUs (AMD EPYC), summing to 44 s.", "Its runs, timed or not, include those on the perfect crystal, and the semilocal search for the defect's structures."]}}